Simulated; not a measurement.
{"step": "SiH2Cl2* → SiHCl2* + H*", "covered_by": "Ta*, 27 in the cell, or 17.7 a nm²", "face": "TaSi₂(10-12)", "about": "Part of a network of reactions for the thermal atomic layer deposition of TaSi2 on itself. The slab was cut from the crystal at rev-vdW-DF2's lattice (a = 4.800, c = 6.586 Å), and is 7.6 Å thick, with its lowest 52% of atoms held and Si outermost. In rev-vdW-DF2 it had the lowest surface energy of 24 endings of 6 low-index faces that aren't polar, each in its smallest cell, at chemical potentials midway between those of the film's equilibria with its two neighbouring solids. In rev-vdW-DF2's tests of this slab with Cl, CO and an adatom, a finer k-mesh than the energies' moved an energy of adsorption by up to 0.009 eV (0.6%), a wider cell (where the site was the same) by 0.01 eV (0.7%), and more held layers by 0.06 eV (3.8%), where the percentages are of those energies' mean size.", "method": "Plane-wave PAW DFT in our DFT code. rev-vdW-DF2 made the structures and vibrations, from starts that learned potentials proposed, and r²SCAN+rVV10, optB88-vdW and RPBE are single points on those structures. optB88-vdW is close kin to rev-vdW-DF2, so their agreement shows little. RPBE has no dispersion, so it binds large fragments too weakly, to the slab and to each other. A star marks what is adsorbed. Energies are electronic, with no zero-point energy unless they say so. PET-MAD ran with D3 dispersion. The slab is Ta27Si60, with its lowest 45 atoms held, in a cell of 1.53 nm² by 27.5 Å, with a dipole correction. Its k-mesh is 2×2 shifted for structures and 3×3 shifted for energies, which are extrapolated from a Gaussian smearing of 0.2 eV. Each energy had a search for lower electronic states. rev-vdW-DF2's also tested for a magnet, and the other methods have spin only where it found one. In a bond or a structure the slab's atoms are marked (s) and the layer's (l), and z is from the slab's highest atom under the layer alone. Atoms count as bonded within 1.22 times the sum of their covalent radii plus 0.1 Å, and hollows of different stacking aren't told apart. Wavenumbers are with the slab held still, so by the reduced mass the stretch of a bond to one of its atoms is too low, by up to about half where that atom is much the lighter. The layer is held still too, so the stretch of a heavy atom's bond to one of its light atoms can be several times too low. The layer serves as the surface. Its atoms stay near their places in the lowest arrangement found in which all touch the slab, and none of the slab's moves by over about 1.8 Å. Each energy is taken against that layer alone. Whatever the equation names is added to the whole layer. Whether such a layer would form, or last at a process's temperature, isn't tested here. Each reactant and product is at its lowest found, in a cell of its own with the whole layer. But SiH2Cl2* was sought by landing the free molecule, so a lower form may lie behind a barrier. A path may pass through such a form, and the values still count from the given one.", "the_layer_alone_in_rev-vdW-DF2": {"copies_by_their_bonds": {"Ta to 1 Si": 9, "Ta to 3 Si and 1 Ta": 4, "Ta to 3 Si and 2 Ta": 3, "Ta to 2 Si and 1 Ta": 3, "Ta to 4 Si and 3 Ta": 3, "Ta to 5 Si and 2 Ta": 3, "Ta to 2 Si": 2}, "contacts_of_bonding_length_between_copies": {"Ta–Ta": 88}, "it_rebuilds_the_face": "It moves atoms of the slab by up to about 1.7 Å."}, "search": "The learned potential PET-MAD began 18 scans and 40 guesses with the bonds half made, and refined the lowest. Another search began from a low pose of SiH2Cl2* that DFT had relaxed, and DFT also tried pulling that apart. DFT tried only the lowest few paths, and a lower one may exist. Moves between sites are taken to be faster than the step.", "known_errors": ["Against 15 barriers of small molecules on Ru, Rh, Ir and NiAl, derived from measurements (three are those of functionals that match molecular beams, one of them RPBE), the mean absolute error was 0.41 eV (46% of the mean size) in rev-vdW-DF2, 0.50 (55%) in r²SCAN+rVV10, 0.35 (39%) in optB88-vdW and 0.16 (18%) in RPBE. On average rev-vdW-DF2 put the 7 from the gas 0.56 eV (77%) too low, the 5 splittings on the surface 0.29 eV (31%) too low and the 3 recombinations 0.28 eV (22%) too high. In rev-vdW-DF2, 29 differences between them of over 0.2 eV (0.87 on average) were 58% off, and 86% had the right sign. So rev-vdW-DF2 missed our pass mark (0.2 eV and 25%, with differences under 50% off and 85% right in sign). RPBE met it. Trends between faces are barely tested. No measured case had a halogen, a precursor or a large ligand, or was on Mo or a silicide.", "That check is of clean faces. Among spectators only two values were checked, water's binding among O on Ru and CO's barrier to burning among O on Rh (with 0.44 of a layer, against the measured 0.5), and the mean absolute error was 0.18 eV (20% of the mean size) in rev-vdW-DF2, 0.33 (37%) in r²SCAN+rVV10, 0.18 (21%) in optB88-vdW and 0.27 (30%) in RPBE. These are too few for a pass.", "A lower arrangement may exist. A fragment that is no step's reactant has seldom had such a start.", "Of 161 random states and tops on covered faces, a search twice as long from another seed found one lower by over 0.1 eV for 29 (18%), by 1.12 eV at most, and only a higher one for 25. It found one for 1 of the 2 that had none.", "In 14 random cases with no spin in the narrower cells, VASP's r²SCAN+rVV10 gave the saddles' heights over their two ends within 0.008 eV of this program's on average (1.0% of their mean size), and 0.04 eV at worst."], "outcome": "The top is a saddle that was converged on DFT's forces, with a negative curvature along its mode. DFT relaxations from its two sides gave the structures before and after it. Those could stop at 0.05 eV/Å, so either may be a shelf and no true minimum. The saddle's mode hardly changes the reacting Si–H distance, so it's mainly another motion, such as a turn, a slide or an approach to the slab.", "top_above_the_reactants_eV": {"covered": {"rev-vdW-DF2": 2.66, "r²SCAN+rVV10": 2.78, "optB88-vdW": 2.65, "RPBE": 2.85, "range": "0.20 eV, 7% of their mean size (0.13 eV without RPBE)"}}, "top_above_the_free_molecule_eV": {"covered": {"rev-vdW-DF2": -0.85, "r²SCAN+rVV10": -1.12, "optB88-vdW": -0.81, "RPBE": 0.07, "range": "1.19 eV, 167% of their mean size (0.31 eV without RPBE)", "signs": "differ, but only by RPBE's"}, "clean": {"rev-vdW-DF2": -0.84, "r²SCAN+rVV10": -0.85, "optB88-vdW": -0.68, "RPBE": 0.08}}, "top_above_the_products_eV": {"covered": {"rev-vdW-DF2": 2.57, "r²SCAN+rVV10": 2.55, "optB88-vdW": 2.62, "RPBE": 2.64, "range": "0.09 eV, 3% of their mean size (0.07 eV without RPBE)"}}, "reaction_energy_eV": {"covered": {"r²SCAN+rVV10": 0.23, "optB88-vdW": 0.03, "RPBE": 0.21, "signs": "too near zero to tell"}}, "rise_of_the_top_from_the_clean_face_eV": {"rev-vdW-DF2": -0.02, "r²SCAN+rVV10": -0.27, "optB88-vdW": -0.14, "RPBE": -0.02, "range": "0.25 eV, 222% of their mean size (0.25 eV without RPBE)", "signs": "too near zero to tell"}, "rates": {"about": "By transition-state theory, at kT/h over the highest in free energy of the top and the two sides, with no tunnelling, diffusion or count of equivalent paths. Where two fragments meet, a constant is per site, and is to be multiplied by both coverages. The adsorbate's atoms vibrate harmonically on a rigid slab, with imaginary modes and those under 50 cm⁻¹ raised to that, which understates the entropy of what is loosely bound. They leave out the layer's own vibrations and the entropy of its arrangements.", "°C": [200, 300, 400], "forward": {"rev-vdW-DF2_zero_point_change_to_the_top_eV": 0.0, "rev-vdW-DF2_prefactor_over_the_top_at_300_°C_per_s": "4.1e+13", "log10_rate_constant_per_s": {"rev-vdW-DF2": [-14.8, -9.7, -6.2], "r²SCAN+rVV10": [-16.1, -10.8, -7.2], "optB88-vdW": [-14.6, -9.6, -6.1], "RPBE": [-16.8, -11.4, -7.6], "range": [2.2, 1.8, 1.5], "range_without_RPBE": [1.5, 1.2, 1.1]}}, "backward": {"rev-vdW-DF2_zero_point_change_to_the_top_eV": 0.03, "rev-vdW-DF2_prefactor_over_the_top_at_300_°C_per_s": "7.0e+12", "log10_rate_constant_per_s": {"rev-vdW-DF2": [-14.9, -10.0, -6.6], "r²SCAN+rVV10": [-14.7, -9.8, -6.5], "optB88-vdW": [-15.3, -10.4, -6.9], "RPBE": [-15.6, -10.6, -7.1], "range": [0.9, 0.8, 0.6], "range_without_RPBE": [0.6, 0.6, 0.4]}}, "from_the_gas": {"about": "Of an ideal gas that is trapped at every collision, and then either leaves or takes this step, on 15 sites a nm².", "collisions_per_site_and_s_at_10_Pa": [8000.0, 7300.0, 6700.0], "log10_chance_per_collision": {"rev-vdW-DF2": [0.0, 0.0, 0.0], "r²SCAN+rVV10": [0.0, 0.0, 0.0], "optB88-vdW": [0.0, 0.0, 0.0], "RPBE": [-4.7, -4.5, -4.3], "range": [4.7, 4.5, 4.3], "range_without_RPBE": [0.0, 0.0, 0.0]}}}, "in_rev-vdW-DF2": {"apart": {"SiH2Cl2*": "Cl to 1 Ta (×2); Si to 4 Ta; H to 1 Ta (×2)", "SiHCl2*": "Si to 2 Ta; H to 1 Ta; Cl to 1 Ta", "H*": "H to 2 Ta"}, "along_the_path": {"before": {"eV_against_the_top_on_the_structures_mesh": -0.05, "parting_Si2–H3_Å": 1.48, "bonded": "Cl to 1 Ta (×2)"}, "top": {"eV_against_the_top_on_the_structures_mesh": 0.0, "parting_Si2–H3_Å": 1.49, "bonded": "Cl to 1 Ta (×2)"}, "after": {"eV_against_the_top_on_the_structures_mesh": -4.86, "parting_Si2–H3_Å": 2.69, "bonded": "Cl to 3 Ta; Si to 4 Ta; H to 2 Ta; Cl to 2 Ta"}}, "at_the_top": {"bonds_to_the_slab_Å": {"Cl1–Ta(l)": [2.65], "Cl5–Ta(l)": [2.65]}, "own_bonds_Å": {"Cl1–Si2": 2.1, "Si2–H3": 1.49, "Si2–H4": 1.49, "Si2–Cl5": 2.12}, "bader_charge_e": -0.22, "bader_charges_e": {"Cl1": -0.78, "Si2": 2.6, "H3": -0.65, "H4": -0.63, "Cl5": -0.77}, "work_function_eV": {"the_layer_alone": 4.36, "with_it": 3.82}, "wavenumbers_cm-1": "128i 34 50 64 117 154 171 385 420 463 519 748 796 2048 2137", "structure_Å": "Cl1 0.00 0.00 4.52; Si2 -1.27 -1.62 4.94; H3 -1.01 -2.77 4.03; H4 -1.03 -1.89 6.39; Cl5 -3.26 -0.89 5.01; Ta(l) -0.96 0.51 2.11; Ta(l) -3.44 -0.60 2.38"}}, "notes": ["Past the top further bonds part, to give SiH* + 2 Cl* + H*, so the path doesn't end at the equation's products.", "The two faces' tops are bound in unlike ways, so their difference includes a change of path."], "doubts": ["Some of these results are doubtful; see the notes after them."], "notes_on_the_results": {"doubts": ["SiH2Cl2* moves an atom of the slab or the layer by 0.79 Å, so it doesn't simply lie on the face as that was cut.", "In rev-vdW-DF2 3 of 5 starts of SiH2Cl2* didn't stay as they were. The lowest of those became SiH* + 2 Cl* + H*, 2.40 eV below the given state, which may be short-lived.", "On PET-MAD 95 of 112 starts of SiH2Cl2* broke up, so it may split as it lands. Its state is only the lowest that stayed whole.", "In rev-vdW-DF2 1 of 2 starts of SiHCl2* didn't stay as they were. The lowest of those became SiHCl* + Cl*, 1.47 eV below the given state, which may be short-lived."]}, "run_times": ["a search for a fragment's layers with the learned potential PET-MAD (117 atoms): 2,686 s on 16 vCPUs (AMD EPYC).", "anneals by molecular dynamics, and relaxations with a learned potential, and not DFT (114 atoms): 105 s on one shared H100.", "relaxations with a learned potential, and not DFT (114 atoms): 2 s on one shared H100.", "rev-vdW-DF2 relaxation of a slab in our DFT code, 5 runs (114 atoms): 165 to 274 s each on 16 vCPUs (AMD EPYC).", "rev-vdW-DF2 single point on a slab in our DFT code, with a search for lower electronic states, 2 runs (114 atoms): 65 to 702 s each on 16 vCPUs (AMD EPYC).", "a search for a fragment's poses with the learned potential PET-MAD (119 atoms): 1,281 s on 16 vCPUs (AMD EPYC).", "a search for a step's saddles with the learned potential PET-MAD, 2 runs (119 atoms): 1,443 to 3,303 s each on 16 vCPUs (AMD EPYC, Intel Xeon).", "rev-vdW-DF2 search for a saddle and its ends in our DFT code, with the learned potential PET-MAD choosing the steps, 2 runs (119 atoms): 5,034 to 15,669 s each on 16 vCPUs (AMD EPYC, Intel Xeon).", "a run of our DFT code that needed more memory, 2 runs (114 to 119 atoms): 266 to 359 s each on 16 vCPUs (AMD EPYC, Intel Xeon).", "rev-vdW-DF2 single point on a slab in our DFT code, with a search for lower electronic states, 2 runs (114 to 119 atoms): 338 to 350 s each on 32 vCPUs (AMD EPYC).", "r²SCAN+rVV10 single point on a slab in our DFT code, with a search for lower electronic states, 2 runs (114 to 119 atoms): 640 to 786 s each on 16 vCPUs (Intel Xeon).", "optB88-vdW single point on a slab in our DFT code, with a search for lower electronic states, 2 runs (114 to 119 atoms): 163 to 466 s each on 16 vCPUs (AMD EPYC, Intel Xeon).", "RPBE single point on a slab in our DFT code, with a search for lower electronic states, 2 runs (114 to 119 atoms): 138 to 189 s each on 16 vCPUs (AMD EPYC).", "rev-vdW-DF2 force constants of an adsorbate by finite differences in our DFT code (119 atoms): 956 s on 16 vCPUs (AMD EPYC)."]}